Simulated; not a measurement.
{"formula": "Sr2PtCuN", "space_group": "P4/mmm", "property": "relaxed structure and formation energy", "method": {"name": "r²SCAN", "program": "our DFT code", "known_error": "On compounds other than oxides and halides in our tests, it missed measured formation enthalpies by 0.06 eV per atom and volumes by 1.6% on average. Its competing phases and elements may have used any of our builds. Put on one zero, their energies agreed within 0.13 meV per atom in nine of ten, but about one magnetic run in fifty ended in another state."}, "notes": ["A learned potential took the relaxation's first steps, and DFT finished it. No distortion of lower symmetry was looked for, except any that an order of spins or orbitals brings, so the crystal may be unstable against one.", "The values with spin–orbit coupling rest on a further run, with no atom moved. All the others leave it out. In our tests on six compounds, our DFT code and VASP differed by 0.01 eV per atom on average in the coupling's effect on the formation energy.", "The hull is built from a list of measured and predicted phases of these elements, in the same method. Most of those were relaxed by a learned potential and then loosely by DFT, which in a few left the potential's cell as it was.", "In our tests the cohesive energies of 22 transition metals missed by 0.4 eV per atom on average, and a compound carries its elements' errors in proportion.", "The states at the Fermi level are averaged over about 0.1 eV.", "The formation energy is relative to fcc Sr (ferromagnetic in r²SCAN, unlike the real metal; the moments lower that metal by about 8 meV per Sr atom), fcc Pt, fcc Cu and N₂ molecules.", "Our list of phases has no other structure of this formula, so none was compared."], "structure": {"cell": {"a": 5.271, "c": 3.685}, "sites": [["Sr", "2e", 0, 0.5, 0.5], ["Pt", "1a", 0, 0, 0], ["Cu", "1c", 0.5, 0.5, 0], ["N", "1d", 0.5, 0.5, 0.5]], "relaxed_in": "r²SCAN", "before_relaxation": {"source": "a calculated one from the Alexandria database", "space_group": "P4/mmm", "cell": {"a": 5.312, "c": 3.713}, "sites": [["Sr", "2e", 0, 0.5, 0.5], ["Pt", "1a", 0, 0, 0], ["Cu", "1c", 0.5, 0.5, 0], ["N", "1d", 0.5, 0.5, 0.5]]}}, "values": {"formation_energy_eV_per_atom": -0.607, "energy_above_hull_meV_per_atom": 84, "cohesive_energy_eV_per_atom": 4.2, "band_gap_eV": 0.0, "states_at_fermi_level_per_eV_per_atom": 0.21, "unenhanced_sommerfeld_coefficient_mJ_per_K2_per_mol_of_atoms": 0.49, "density_g_per_cm3": 7.26, "volume_Å3_per_atom": 20.48, "magnetic_order": "none", "formation_energy_with_spin_orbit_eV_per_atom": -0.57, "band_gap_with_spin_orbit_eV": 0.0, "states_at_fermi_level_with_spin_orbit_per_eV_per_atom": 0.23, "dimensions_of_bonding": 3, "is_polar": false, "nearest_neighbours_Å": {"Cu–N": 1.84, "Sr–N": 2.64, "Sr–Pt": 3.22}, "neighbours": {"Sr": "2 N at 2.64 Å (180° apart), 4 Pt at 3.22 Å and 4 Cu at 3.22 Å", "Pt": "8 Sr at 3.22 Å", "Cu": "2 N at 1.84 Å (180° apart) and 8 Sr at 3.22 Å", "N": "2 Cu at 1.84 Å (180° apart) and 4 Sr at 2.64 Å [NCu₂Sr₄ octahedron]"}, "shortest_distances_of_other_pairs_Å": {"Sr–Sr": 3.68, "Pt–Pt": 3.68, "Cu–Cu": 3.68, "Pt–Cu": 3.73}, "lowest_mixture_of_other_formulas": [{"formula": "SrCuN", "space_group": "Pnma", "share_of_atoms": 0.6, "formation_energy_eV_per_atom": -0.55, "structure_is_from": "the Materials Project"}, {"formula": "SrPt", "space_group": "P6_3/mmc", "share_of_atoms": 0.4, "formation_energy_eV_per_atom": -0.902, "structure_is_by_analogy": true}], "energy_above_that_mixture_meV_per_atom": 84}, "notes_on_the_results": {"notes": ["No lower state came from starting with parallel spins.", "It has no gap, as the valence and conduction bands overlap, by at least 0.23 eV.", "With spin–orbit coupling it has no gap, as the valence and conduction bands overlap by at least 0.28 eV. Without it there is none, as they overlap by at least 0.23 eV. The two overlaps come from different k-points, so a change in them needn't all be the coupling's."]}, "run_times": {"relaxation_and_ground_state": ["The learned potential PET-MAD, first guess at the structure, which DFT may not use (5 atoms): 17 s on 4 vCPUs (AMD EPYC).", "Our DFT code, r²SCAN single point, 5 runs (5 atoms): from 7 s (300 k-points, light settings) to 15 s (882 k-points) on 4 vCPUs (Intel Xeon), summing to 46 s.", "Our DFT code, r²SCAN relaxation, 2 runs (5 atoms): 6 s (180 k-points, 2 steps) and 11 s (350 k-points, 4 steps) on 4 vCPUs (Intel Xeon).", "Our DFT code, r²SCAN single point with band energies, 3 runs (5 atoms, 432 k-points): from 8 s (bands at 20 k-points) to 14 s (bands at 213 k-points) on 4 vCPUs (Intel Xeon), summing to 30 s.", "Our DFT code, r²SCAN single point with band energies (5 atoms, 432 k-points, bands at 654 k-points): 9 s on 16 vCPUs (Intel Xeon).", "Our DFT code, r²SCAN single point with density of states (5 atoms, 250 k-points, 2,000-point k-mesh for the density of states): 17 s on 4 vCPUs (Intel Xeon).", "Our DFT code, r²SCAN+SOC single point with density of states (5 atoms, 250 k-points, 2,000-point k-mesh for the density of states): 9 s on 16 vCPUs (AMD EPYC).", "Our DFT code, r²SCAN+SOC single point with band energies (5 atoms, 250 k-points, bands at 10 k-points): 15 s on 4 vCPUs (Intel Xeon).", "Together these used 14 vCPU-minutes."]}}